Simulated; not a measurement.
{"formula": "YMg3Ni", "space_group": "P2_1/m", "property": "electric field gradients and quadrupole couplings", "method": {"name": "r²SCAN", "program": "our DFT code", "known_error": "In our tests on 74 crystals, 83 quadrupole couplings of various elements lay typically 10% from the measured ones, and within 25% four times in five, though small ones can be far off."}, "notes": ["The gradients are for atoms at rest. Vzz is the tensor's principal value of largest size. A coupling is the size of eQVzz/h, for the isotope's tabulated quadrupole moment Q (Stone, IAEA, INDC(NDS)-0833, 2021). A site's number counts its element's sites in the structure's order.", "The gradient at Ni is less sure than the known error says. In our repeats of gradients over 0.3 × 10²¹ V/m² that passed our other checks, our DFT code's and VASP's sizes differed by over a quarter at 17 of 48 sites of Ni and 12 of 44 of Ir, against 4% of all others."], "caution": "Some of these results are doubtful; see the notes after them.", "structure": {"cell": {"a": 5.256, "b": 5.79, "c": 7.227, "beta": 105.26}, "sites": [["Y", "2e", 0.1131, 0.25, 0.4047], ["Mg", "2e", 0.0084, 0.25, 0.896], ["Mg", "4f", 0.4795, 0.5021, 0.7898], ["Ni", "2e", 0.6659, 0.25, 0.5338]], "relaxed_in": "r²SCAN", "starting_structure": "a calculated one from the Alexandria database"}, "values": {"sites": {"Y": {"Vzz_1e21_V_per_m2": 4.03, "asymmetry": 0.09}, "Mg1": {"Vzz_1e21_V_per_m2": -1.14, "asymmetry": 0.43, "Vzz_axis": "towards a neighbouring Ni", "isotope": "25Mg", "quadrupole_coupling_size_MHz": 5.49, "highest_NQR_line_MHz": 1.59}, "Mg2": {"Vzz_1e21_V_per_m2": 0.78, "asymmetry": 0.81, "Vzz_axis": "at 87° to its shortest bond (to Ni)", "isotope": "25Mg", "quadrupole_coupling_size_MHz": 3.76, "highest_NQR_line_MHz": 1.03}, "Ni": {"Vzz_1e21_V_per_m2": 5.47, "asymmetry": 0.34, "isotope": "61Ni", "quadrupole_coupling_size_MHz": 21.4, "highest_NQR_line_MHz": 10.9}}}, "ground_state": {"method": "r²SCAN", "program": "our DFT code", "energy_above_hull_meV_per_atom": 22, "magnetic_order": "none"}, "notes_on_the_results": {"notes": ["At Y and Ni, a coarser mesh of k-points may change the gradient by up to a quarter, or by 0.04 × 10²¹ V/m² where it is small.", "Where the asymmetry is near 1, Vzz's sign and axis say little."]}, "run_times": {"this_property": ["Our DFT code, r²SCAN single point with electric field gradients, 2 runs (10 atoms): 17 s (882 k-points) and 40 s (1,872 k-points) on 16 vCPUs (AMD EPYC)."]}}